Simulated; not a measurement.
{"formula": "Pb4Ti3TeO13", "space_group": "R3m", "property": "Bader charges", "method": {"name": "r²SCAN, with Bader's analysis of the density", "program": "our DFT code", "known_error": "In our tests on over 100 crystals, our DFT code's and VASP's mean charges of an element differed by 0.01 e in the median, and by about 0.3 e at most, in perchlorates, where our DFT code's match a calculation with all the electrons."}, "notes": ["Sites are numbered by element in the order of the structure's list, and are given only where an element's atoms differ by 0.05 e or more.", "A Bader charge is not an oxidation state: in a salt it's usually smaller, and in an alloy it also counts how the atoms share the space.", "Our own script averages the atoms' charges, and gives any maximum of the density on a bond between two like atoms of a non-metal or metalloid to those atoms.", "The values leave out spin–orbit coupling.", "The remaining notes are on the crystal's structure and ground state.", "The gap in r²SCAN is typically 20 to 30% too narrow, by our tests.", "With spin–orbit coupling a gap in r²SCAN is usually too narrow, so it needn't be nearer the real one than the gap without."], "structure": {"cell": {"a": 7.309, "c": 18.027}, "sites": [["Pb", "3a", 0, 0, 0], ["Pb", "9b", 0.1625, 0.8375, 0.8339], ["Ti", "9b", 0.1649, 0.8351, 0.3371], ["Te", "3a", 0, 0, 0.5045], ["O", "3a", 0, 0, 0.128], ["O", "9b", 0.1253, 0.8747, 0.4449], ["O", "9b", 0.1292, 0.8708, 0.6962], ["O", "9b", 0.2062, 0.7938, 0.2293], ["O", "9b", 0.2084, 0.7916, 0.9821]], "relaxed_in": "r²SCAN", "starting_structure": "a calculated one from the Materials Project"}, "values": {"mean_charges_e": {"Pb": 1.4, "Ti": 2.37, "Te": 3.5, "O": -1.25}, "charges_of_unlike_sites_e": {"O1": -1.2, "O2": -1.27, "O3": -1.25, "O4": -1.27, "O5": -1.21}, "mean_basin_volumes_Å3": {"Pb": 20.5, "Ti": 7.0, "Te": 8.3, "O": 12.8}}, "ground_state": {"method": "r²SCAN", "program": "our DFT code", "energy_above_hull_meV_per_atom": 0, "magnetic_order": "none"}, "run_times": {"this_property": ["Our DFT code, r²SCAN single point with Bader charges (21 atoms, 5×5×5 k-mesh): 40 s on 4 vCPUs (Intel Xeon)."]}}